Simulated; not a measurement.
{"formula": "TaMn3Pt12", "space_group": "P4/mmm", "property": "orbital make-up of the electronic states", "method": {"name": "r²SCAN, with Löwdin's projections of the states", "program": "our DFT code", "known_error": "In our tests on 61 crystals, our DFT code and VASP agreed within 0.05 eV on a centre and 1 point on a share nine times in ten, but another choice of orbitals often changes a share by 10 to 60% of itself, and typically moves a centre by 0.1 eV, or by 0.3 for an early metal's d and 0.7 for a metal's p."}, "notes": ["Our DFT code projects the states on free atoms' orbitals, made orthogonal by Löwdin's method, and our own script averages over energy, so counts and shares are approximate.", "A shell's centre is the mean energy of the middle 80% of its filled states, over all its element's atoms, and its marks are the means around their 10% and 90% points. Its count includes its share of the bonds, so a formally empty shell has one too.", "Energies are from the Fermi level, and states are counted down to −12 eV, or −17 for Ta 5d. A shell may have gaps between its marks, so its centre is a mean and needn't be a level. Weight in a distant band can pull a mark far out, and the centre too.", "Densities of states are of both spins, and are converged to about 5%, except beside narrow peaks and in dips. Those at the Fermi level are averaged over about 0.1 eV, so beside a steep edge they take in its tail.", "The rest of the states lies in shells that aren't named, such as most elements' outer s, or in no orbital, as between the atoms. Most metals' empty p shells aren't projected on, so their neighbours' counts and shares take in part of that weight.", "These states are calculated without spin–orbit coupling, which would split Pt 5d and Ta 5d.", "The remaining notes are on the crystal's structure and ground state.", "r²SCAN can give a metal moments that are too large, or that the real one lacks, and can choose the wrong order."], "caution": "The crystal's structure or ground state is in some doubt; see the notes after the results.", "structure": {"cell": {"a": 3.935, "c": 15.645}, "sites": [["Ta", "1a", 0, 0, 0], ["Mn", "1b", 0, 0, 0.5], ["Mn", "2g", 0, 0, 0.2548], ["Pt", "1c", 0.5, 0.5, 0], ["Pt", "1d", 0.5, 0.5, 0.5], ["Pt", "2h", 0.5, 0.5, 0.2503], ["Pt", "4i", 0, 0.5, 0.1241], ["Pt", "4i", 0, 0.5, 0.376]], "relaxed_in": "r²SCAN", "starting_structure": "a calculated one from the Alexandria database"}, "values": {"filled_shells": {"Ta 5d": {"electrons_per_atom": 3.8, "centre_eV": -4.17, "lower_mark_eV": -6.9, "upper_mark_eV": -1.1}, "Mn 3d": {"electrons_per_atom": 5.5, "centre_eV": -2.9, "lower_mark_eV": -5.2, "upper_mark_eV": -1.0}, "Pt 5d": {"electrons_per_atom": 9.0, "centre_eV": -3.6, "lower_mark_eV": -6.1, "upper_mark_eV": -1.0}}, "states_at_the_fermi_level_per_eV_per_atom": 0.64, "mean_states_per_eV_per_atom_in_ranges_from_the_fermi_level": {"−1.5 to 0 eV": 0.93, "−0.3 to 0 eV": 0.68, "0 to 0.3 eV": 0.55, "0 to 1.5 eV": 0.37}, "shares_at_the_fermi_level_percent": {"Pt 5d": 80, "Mn 3d": 6, "Ta 5d": 3, "the rest": 11}, "states_at_the_fermi_level_per_eV_per_atom_of_its_element": {"Ta 5d": 0.34, "Mn 3d": 0.19, "Pt 5d": 0.68}}, "ground_state": {"method": "r²SCAN", "program": "our DFT code", "energy_above_hull_meV_per_atom": 11, "magnetic_order": "ferromagnetic", "kind_of_order_is_decided_in_this_method": false}, "notes_on_the_results": {"notes": ["Within 1.5 eV of the Fermi level the density of states, per eV and atom and averaged over about 0.1 eV, is highest (1.24) at −0.85 eV. Within 1.5 eV of the Fermi level it is lowest (0.19) at +0.70 eV.", "The remaining notes are on the crystal's structure and ground state.", "The magnetic order is undecided, since the lowest states are too close to rank with confidence."]}, "run_times": {"this_property": ["Our DFT code, r²SCAN single point with density of states (16 atoms, 243 k-points, 1,445-point k-mesh for the density of states, spin-polarised): 2.2 min on 16 vCPUs (Intel Xeon)."]}}